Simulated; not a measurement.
{"formula": "AgIn12Sn6", "space_group": "R-3", "property": "plasma frequency and Fermi velocity", "method": {"name": "r²SCAN", "program": "The DFT code and BoltzTraP2 26.3.1", "known_error": "In our tests on 28 metals, its plasma frequencies missed the measured ones by 13% in the median and were mostly too high, most of all in the magnets Fe and FeSn, at 1.7 and 2.6 times the measured."}, "notes": ["BoltzTraP2 interpolated the bands from 13159 irreducible k-points. The sums over the Fermi surface are at 300 K, without spin–orbit coupling. The plasma frequency is Drude's, unscreened. All electrons are taken to have one mean free path λ, which isn't calculated. Correlations that make electrons heavier are left out.", "The remaining notes are on the crystal's structure and ground state.", "r²SCAN puts grey tin, the reference for Sn, about 0.1 eV per atom too far below white tin, the metal (against the real difference in Mehl et al., arXiv:2010.07168). So a metal's formation energy can be about 0.1 eV too high for each Sn atom, as our fit to measured intermetallics also finds, with a wide scatter. That changes its energy above the hull only where elemental Sn is a competing phase."], "values": {"plasma_frequency_eV": 6.1, "rms_fermi_velocity_1e5_m_per_s": 9.31, "resistivity_times_mean_free_path_1e-16_ohm_m2": 13.1, "lowest_plasma_frequency_eV": 5.54, "highest_plasma_frequency_eV": 6.37, "resistivity_times_mean_free_path_along_best_axis_1e-16_ohm_m2": 12.1, "resistivity_times_mean_free_path_along_worst_axis_1e-16_ohm_m2": 15.6}, "structure": {"cell": {"a": 14.368, "c": 8.422}, "sites": [["Ag", "3a", 0, 0, 0], ["In", "18f", 0.0247, 0.27, 0.3679], ["In", "18f", 0.074, 0.5697, 0.6541], ["Sn", "18f", 0.005, 0.1329, 0.6976]], "relaxed_in": "r²SCAN", "starting_structure": "a calculated one from the Alexandria database"}, "ground_state": {"method": "r²SCAN", "program": "dft", "energy_above_hull_meV_per_atom": 100, "magnetic_order": "none"}, "notes_on_the_results": {"notes": ["The plasma frequency is 6.37 eV in the ab plane and 5.54 along c, with a root mean square of 6.10. On their own k-mesh, these sums have 0.43 states per eV and atom at the Fermi level.", "The resistivity times λ is 12.1 × 10⁻¹⁶ Ω m² in the ab plane and 15.6 along c, with a harmonic mean of 13.1."]}, "run_times": {"this_property": ["r²SCAN single point with band energies, 27 runs (19 atoms, 112 k-points): from 15 s (bands at 32 k-points) to 4.7 min (bands at 1,196 k-points) on 16 vCPUs, summing to 55 min.", "BoltzTraP2, band interpolation and Boltzmann transport, 5 runs (19 atoms): from 9 s (10 bands, 32 irreducible k-points) to 24 s (12 bands, 1,483 irreducible k-points) on 4 vCPUs (AMD EPYC), summing to 68 s.", "BoltzTraP2, band interpolation and Boltzmann transport, 2 runs (19 atoms, 12 bands): 65 s (4,599 irreducible k-points) and 13 min (13,159 irreducible k-points) on 32 vCPUs (AMD EPYC).", "Together these used 22 vCPU-hours."]}}